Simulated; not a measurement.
{"formula": "InPO4", "space_group": "Cmcm", "property": "band gap under pressure", "method": {"name": "r²SCAN, from cells of slightly less and more volume with the shape and atoms relaxed, at 0 K", "program": "dft", "known_error": "In our tests of r²SCAN on nine mostly stiff crystals without moments, the gap's dE/d ln V was on average 1.0 eV from the measured one and its dE/dP 7 meV per GPa, though a soft crystal's error per GPa can be many times that."}, "notes": ["The remaining notes are on the crystal's structure and ground state.", "The gap in r²SCAN is typically 20 to 30% too narrow, by our tests."], "values": {"gap_slope_with_pressure_meV_per_GPa": 54.9, "gap_slope_with_log_volume_eV": -5.18, "least_direct_gap_slope_with_log_volume_eV": -5.97, "hydrostatic_bulk_modulus_GPa": 94.3}, "measured": ["Measured: bulk modulus 97 GPa (powder, synchrotron XRD in a diamond anvil cell)."], "structure": {"cell": {"a": 5.334, "b": 8.029, "c": 6.813}, "sites": [["In", "4a", 0, 0, 0], ["P", "4c", 0, 0.3528, 0.25], ["O", "8f", 0, 0.2537, 0.0609], ["O", "8g", 0.239, 0.4666, 0.25]], "relaxed_in": "r²SCAN", "starting_structure": "a measured one from the Crystallography Open Database"}, "ground_state": {"method": "r²SCAN", "program": "dft", "energy_above_hull_meV_per_atom": 0, "band_gap_eV": 3.31, "magnetic_order": "none"}, "notes_on_the_results": {"notes": ["With 2% less and more volume (steps of 0.02 in ln V), and the shape and atoms relaxed, the pressure changes by +1.95 and −1.82 GPa, which is a bulk modulus of 94.3 GPa. Each 1% of volume changes a by 0.10%, b by 0.53% and c by 0.37%.", "The r²SCAN gap changes by +106 meV when squeezed and by −101 meV when stretched, so dE/d ln V is −5.18 eV and dE/dP is 54.9 meV per GPa.", "The least direct gap changes by +120 meV when squeezed and by −118 meV when stretched, so its dE/d ln V is −5.97 eV and its dE/dP is 63.3 meV per GPa."]}, "run_times": {"this_property": ["r²SCAN relaxation in a fixed cell, 6 runs (12 atoms, 288 k-points): from 5 s (1 step) to 13 s (5 steps) on 16 vCPUs (AMD EPYC), summing to 52 s.", "r²SCAN single point with band energies, 3 runs (12 atoms, 60 k-points, bands at 54 k-points): 6 to 8 s each on 4 vCPUs (AMD EPYC), summing to 21 s.", "Together these used 15 vCPU-minutes."]}}